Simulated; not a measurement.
{"formula": "BaCaBi", "space_group": "P4/nmm", "property": "plasma frequency and Fermi velocity", "method": {"name": "r²SCAN+rVV10", "program": "The DFT code and BoltzTraP2 26.3.1", "known_error": "In our tests on 28 metals, its plasma frequencies missed the measured ones by 13% in the median and were mostly too high, most of all in the magnets Fe and FeSn, at 1.7 and 2.6 times the measured."}, "notes": ["BoltzTraP2 interpolated the bands from 105 irreducible k-points. The sums over the Fermi surface are at 300 K, without spin–orbit coupling. The plasma frequency is Drude's, unscreened. All electrons are taken to have one mean free path λ, which isn't calculated. Correlations that make electrons heavier are left out.", "These are the figures of the magnetic order that is given, and can change much with that order."], "caution": "The crystal's structure or ground state is in some doubt; see the notes after the results.", "values": {"plasma_frequency_eV": 1.18, "rms_fermi_velocity_1e5_m_per_s": 2.5, "resistivity_times_mean_free_path_1e-16_ohm_m2": 109, "lowest_plasma_frequency_eV": 1.17, "highest_plasma_frequency_eV": 1.21, "resistivity_times_mean_free_path_along_best_axis_1e-16_ohm_m2": 106, "resistivity_times_mean_free_path_along_worst_axis_1e-16_ohm_m2": 114, "spin_polarisation_of_current_percent": 79}, "structure": {"origin_choice": 2, "cell": {"a": 5.005, "c": 9.263}, "sites": [["Ba", "2c", 0.25, 0.25, 0.3528], ["Ca", "2a", 0.75, 0.25, 0], ["Bi", "2c", 0.25, 0.25, 0.7563]], "relaxed_in": "r²SCAN+rVV10", "starting_structure": "a calculated one from the Alexandria database"}, "ground_state": {"method": "r²SCAN+rVV10", "program": "dft", "energy_above_hull_meV_per_atom": 70, "magnetic_order": "ferromagnetic", "kind_of_order_is_decided_in_this_method": false}, "notes_on_the_results": {"notes": ["The plasma frequency is 1.17 eV in the ab plane and 1.21 along c, with a root mean square of 1.18.", "The resistivity times λ is 106 × 10⁻¹⁶ Ω m² in the ab plane and 114 along c, with a harmonic mean of 109.", "The mean plasma frequency is 1.12 eV for the majority spin and 0.38 eV for the minority spin, which add in squares. In these sums the two spins have 0.31 and 0.02 states per eV and atom, with root-mean-square velocities of 2.44 and 3.40 × 10⁵ m/s. With one relaxation time, the current's spin polarisation is 79%, in favour of the majority spin.", "The remaining notes are on the crystal's structure and ground state.", "The crystal lies 70 meV per atom above another structure of this formula, one from OQMD in space group I4/mmm.", "The magnetic order is undecided, since the lowest states are too close to rank with confidence. DFT often gives a metal weak moments that the real one lacks, so this one's may not be real."]}, "run_times": {"this_property": ["r²SCAN+rVV10 single point with band energies, 3 runs (6 atoms, 392 k-points, spin-polarised): from 16 s (bands at 45 k-points) to 20 s (bands at 105 k-points) on 16 vCPUs, summing to 54 s.", "BoltzTraP2, band interpolation and Boltzmann transport, 2 runs (6 atoms, 7 bands): 3 s (45 irreducible k-points) and 4 s (105 irreducible k-points) on 4 vCPUs (AMD EPYC).", "Together these used 15 vCPU-minutes."]}}